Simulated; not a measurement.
{"formula": "MgPdAgIn", "space_group": "F-43m", "property": "relaxed structure and formation energy", "method": {"name": "r²SCAN", "program": "dft", "known_error": "On alloys and other crystals with few anions or none in our tests, it missed measured formation enthalpies by 0.05 eV per atom and volumes by 1.5% on average. Its competing phases and elements may have used any of our builds. Put on one zero, their energies agreed within 0.13 meV per atom in nine of ten, but about one magnetic run in fifty ended in another state."}, "notes": ["A learned potential took the relaxation's first steps, and DFT finished it. No distortion of lower symmetry was looked for, except any that an order of spins or orbitals brings, so the crystal may be unstable against one.", "The hull is built from a list of measured and predicted phases of these elements, in the same method. Most of those were relaxed by a learned potential and then loosely by DFT, which in a few left the potential's cell as it was.", "In our tests the cohesive energies of 22 transition metals missed by 0.4 eV per atom on average, and a compound carries its elements' errors in proportion.", "The states at the Fermi level are averaged over about 0.1 eV.", "Our list of phases has no other structure of this formula, so none was compared."], "structure": {"cell": {"a": 6.549}, "sites": [["Mg", "4a", 0, 0, 0], ["Pd", "4c", 0.25, 0.25, 0.25], ["Ag", "4d", 0.75, 0.75, 0.75], ["In", "4b", 0.5, 0.5, 0.5]], "relaxed_in": "r²SCAN", "before_relaxation": {"source": "a calculated one from the Open Quantum Materials Database", "space_group": "F-43m", "cell": {"a": 6.613}, "sites": [["Mg", "4a", 0, 0, 0], ["Pd", "4c", 0.25, 0.25, 0.25], ["Ag", "4d", 0.75, 0.75, 0.75], ["In", "4b", 0.5, 0.5, 0.5]]}}, "values": {"formation_energy_eV_per_atom": -0.435, "energy_above_hull_meV_per_atom": 9, "cohesive_energy_eV_per_atom": 3.2, "band_gap_eV": 0.0, "states_at_fermi_level_per_eV_per_atom": 0.28, "unenhanced_sommerfeld_coefficient_mJ_per_K2_per_mol_of_atoms": 0.67, "density_g_per_cm3": 8.36, "volume_Å3_per_atom": 17.55, "magnetic_order": "none", "dimensions_of_bonding": 3, "is_polar": false, "nearest_neighbours_Å": {"Mg–Ag": 2.84, "Mg–Pd": 2.84, "Pd–In": 2.84}, "neighbours": {"Mg": "4 Pd at 2.84 Å, 4 Ag at 2.84 Å and 6 In at 3.27 Å", "Pd": "4 In at 2.84 Å, 4 Mg at 2.84 Å and 6 Ag at 3.27 Å", "Ag": "4 Mg at 2.84 Å, 4 In at 2.84 Å and 6 Pd at 3.27 Å", "In": "4 Pd at 2.84 Å, 4 Ag at 2.84 Å and 6 Mg at 3.27 Å"}, "lowest_mixture_of_other_formulas": [{"formula": "MgPd2In2", "space_group": "P-3m1", "share_of_atoms": 0.625, "formation_energy_eV_per_atom": -0.617, "structure_is_from": "Alexandria"}, {"formula": "MgAg3", "space_group": "Cmcm", "share_of_atoms": 0.25, "formation_energy_eV_per_atom": -0.13, "structure_is_by_analogy": true}, {"formula": "MgAg", "space_group": "Pm-3m", "share_of_atoms": 0.125, "formation_energy_eV_per_atom": -0.211, "structure_is_from": "the Materials Project"}], "energy_above_that_mixture_meV_per_atom": 9}, "notes_on_the_results": {"notes": ["The formation energy is relative to hcp Mg, fcc Pd (ferromagnetic in r²SCAN, unlike the real metal; the moments lower that metal by about 10 meV per Pd atom), fcc Ag and tetragonal In.", "No lower state came from starting with parallel spins."]}, "run_times": {"relaxation_and_ground_state": ["The learned potential PET-MAD, first guess at the structure, which DFT may not use (4 atoms): 10 s on 4 vCPUs (AMD EPYC).", "r²SCAN single point, 4 runs (4 atoms): from 4 s (432 k-points, light settings) to 7 s (432 k-points, spin-polarised, light settings) on 4 vCPUs (AMD EPYC), summing to 22 s.", "r²SCAN relaxation, 2 runs (4 atoms, 4 steps): 7 s (8×8×8 k-mesh) and 17 s (14×14×14 k-mesh) on 4 vCPUs (AMD EPYC).", "r²SCAN single point with band energies (4 atoms, 9×9×9 k-mesh, bands at 108 k-points): 10 s on 4 vCPUs (AMD EPYC).", "Together these used 4.4 vCPU-minutes."]}}